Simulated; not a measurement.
{"formula": "AgBiCu2F8", "space_group": "I422", "property": "band gap and magnetic moments under pressure", "method": {"name": "r²SCAN, from cells of slightly less and more volume with the shape and atoms relaxed, at 0 K", "program": "dft", "known_error": "In our tests of r²SCAN on nine mostly stiff crystals without moments, the gap's dE/d ln V was on average 1.0 eV from the measured one and its dE/dP 7 meV per GPa, though a soft crystal's error per GPa can be many times that, and those tests say nothing of a magnet's slopes."}, "notes": ["The slopes leave out spin–orbit coupling, which can change them.", "The remaining notes are on the crystal's structure and ground state.", "With spin–orbit coupling a gap in r²SCAN is usually too narrow, so it needn't be nearer the real one than the gap without.", "r²SCAN can choose the wrong magnetic order, or give one to a crystal that really has none."], "caution": "The crystal's structure or ground state is in some doubt; see the notes after the results.", "values": {"gap_slope_with_pressure_meV_per_GPa": -40.6, "gap_slope_with_log_volume_eV": 3.13, "least_direct_gap_slope_with_log_volume_eV": 2.46, "log_moment_slope_with_log_volume": 0.12, "hydrostatic_bulk_modulus_GPa": 77.1}, "structure": {"cell": {"a": 5.546, "c": 10.474}, "sites": [["Ag", "2a", 0, 0, 0], ["Bi", "2b", 0, 0, 0.5], ["Cu", "4d", 0, 0.5, 0.25], ["F", "16k", 0.1623, 0.3146, 0.625]], "relaxed_in": "r²SCAN", "starting_structure": "a calculated one, made by putting other elements into a structure from the Materials Project or the Crystallography Open Database and relaxing it with the learned potential PET-OMat"}, "ground_state": {"method": "r²SCAN", "program": "dft", "energy_above_hull_meV_per_atom": 1, "band_gap_eV": 1.52, "band_gap_with_spin_orbit_eV": 1.31, "magnetic_order": "antiferromagnetic"}, "notes_on_the_results": {"notes": ["With 2% less and more volume (steps of 0.02 in ln V), and the shape and atoms relaxed, in the same magnetic order, the pressure changes by +1.63 and −1.45 GPa, which is a bulk modulus of 77.1 GPa. Each 1% of volume changes a by 0.45% and c by 0.10%.", "The r²SCAN gap changes by −59 meV when squeezed and by +66 meV when stretched, so dE/d ln V is 3.13 eV and dE/dP is −40.6 meV per GPa.", "The least direct gap changes by −50 meV when squeezed and by +48 meV when stretched, so its dE/d ln V is 2.46 eV and its dE/dP is −31.9 meV per GPa.", "The integral of the spin density's size, which is 0.18 μB per atom, changes by −0.25% when squeezed and by +0.23% when stretched, so d ln m/d ln V is 0.12.", "The remaining notes are on the crystal's structure and ground state.", "Without a U, the gap in r²SCAN of a compound with moments on an open d shell can be several times too narrow."]}, "run_times": {"this_property": ["r²SCAN relaxation in a fixed cell, 5 runs (24 atoms, 128 k-points, spin-polarised): from 33 s (1 step) to 2.6 min (4 steps) on 16 vCPUs, summing to 6.0 min.", "r²SCAN single point with band energies, 3 runs (24 atoms, 128 k-points, bands at 16 k-points, spin-polarised): 24 to 33 s each on 16 vCPUs (AMD EPYC), summing to 88 s.", "Together these used 2.0 vCPU-hours."]}}